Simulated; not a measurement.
{"formula": "Ti4MoMn5", "space_group": "P4/mmm", "property": "orbital make-up of the electronic states", "method": {"name": "r²SCAN, with Löwdin's projections of the states", "program": "our DFT code", "known_error": "In our tests on 61 crystals, our DFT code and VASP agreed within 0.05 eV on a centre and 1 point on a share nine times in ten, but another choice of orbitals often changes a share by 10 to 60% of itself, and typically moves a centre by 0.1 eV, or by 0.3 for an early metal's d and 0.7 for a metal's p."}, "notes": ["Our DFT code projects the states on free atoms' orbitals, made orthogonal by Löwdin's method, and our own script averages over energy, so counts and shares are approximate.", "A shell's centre is the mean energy of the middle 80% of its filled states, over all its element's atoms, and its marks are the means around their 10% and 90% points. Its count includes its share of the bonds, so a formally empty shell has one too.", "Energies are from the Fermi level, and states are counted down to −12 eV, or −17 for Ti 3d and Mo 4d. A shell may have gaps between its marks, so its centre is a mean and needn't be a level. Weight in a distant band can pull a mark far out, and the centre too.", "Densities of states are of both spins, and are converged to about 5%, except beside narrow peaks and in dips. Those at the Fermi level are averaged over about 0.1 eV, so beside a steep edge they take in its tail.", "The rest of the states lies in shells that aren't named, such as most elements' outer s, or in no orbital, as between the atoms. Most metals' empty p shells aren't projected on, so their neighbours' counts and shares take in part of that weight.", "The remaining notes are on the crystal's structure and ground state.", "r²SCAN can give a metal moments that are too large, or that the real one lacks, and can choose the wrong order."], "caution": "The crystal's structure or ground state is in some doubt; see the notes after the results.", "values": {"filled_shells": {"Ti 3d": {"electrons_per_atom": 3.0, "centre_eV": -1.79, "lower_mark_eV": -3.4, "upper_mark_eV": -0.5}, "Mo 4d": {"electrons_per_atom": 5.3, "centre_eV": -3.13, "lower_mark_eV": -4.6, "upper_mark_eV": -1.3}, "Mn 3d": {"electrons_per_atom": 5.9, "centre_eV": -1.8, "lower_mark_eV": -3.3, "upper_mark_eV": -0.6}}, "states_at_the_fermi_level_per_eV_per_atom": 0.58, "mean_states_per_eV_per_atom_in_ranges_from_the_fermi_level": {"−1.5 to 0 eV": 1.34, "−0.3 to 0 eV": 0.82, "0 to 0.3 eV": 0.5, "0 to 1.5 eV": 0.88}, "shares_at_the_fermi_level_percent": {"Mn 3d": 52, "Ti 3d": 28, "Mo 4d": 3, "the rest": 17}, "states_at_the_fermi_level_per_eV_per_atom_of_its_element": {"Ti 3d": 0.41, "Mo 4d": 0.17, "Mn 3d": 0.6}}, "structure": {"cell": {"a": 2.984, "c": 15.004}, "sites": [["Ti", "2g", 0, 0, 0.1975], ["Ti", "2g", 0, 0, 0.3959], ["Mo", "1a", 0, 0, 0], ["Mn", "1d", 0.5, 0.5, 0.5], ["Mn", "2h", 0.5, 0.5, 0.0961], ["Mn", "2h", 0.5, 0.5, 0.2984]], "relaxed_in": "r²SCAN", "starting_structure": "a calculated one from the Alexandria database"}, "ground_state": {"method": "r²SCAN", "program": "our DFT code", "energy_above_hull_meV_per_atom": 58, "magnetic_order": "antiferromagnetic", "kind_of_order_is_decided_in_this_method": false}, "notes_on_the_results": {"notes": ["Within 1.5 eV of the Fermi level the density of states, per eV and atom and averaged over about 0.1 eV, is highest (1.84) at −1.20 eV. Within 1.5 eV of the Fermi level it is lowest (0.49) at +0.15 eV.", "The remaining notes are on the crystal's structure and ground state.", "The magnetic order is undecided, since the lowest states are too close to rank with confidence."]}, "run_times": {"this_property": ["Our DFT code, r²SCAN single point with density of states (20 atoms, 432 k-points, 1,452-point k-mesh for the density of states, spin-polarised): 3.4 min on 16 vCPUs (AMD EPYC)."]}}